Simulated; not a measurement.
{"property": "formation energy and charge levels of a defect in a 2D semiconductor or insulator", "host": "monolayer MoS₂ (2H)", "formula": "MoS2", "defect": "a vacancy on a site of Mo", "symbol": "v_Mo", "series": ["Atoms on a site of Mo, in monolayer MoS₂, with what is put in changing", "Monolayers with a vacancy on the site of a cation, with the host changing", "v_Mo in monolayer MoS₂, with the biaxial strain changing"], "method": "Plane-wave PAW DFT in our DFT code, on a free-standing monolayer that repeats only in its plane, with no symmetry and no vibrations. r²SCAN+rVV10 made 119 rough relaxations in a cell of 48 sites at one k-point, from different sites, remade bonds, random moves and net spins, and from the lowest neutral shapes among 120 relaxations in the learned potential PET-MAD and in another. r²SCAN+rVV10 relaxed the lowest few at each charge in the main cell of 108 sites at Γ, and HSE06, which has no dispersion here, relaxed the lowest few of those, and each charge's shape at the next. r²SCAN+rVV10 also tried HSE06's lowest. rev-vdW-DF2 relaxed only r²SCAN+rVV10's lowest, or failing that HSE06's. Each of these three functionals has its own lattice, which is held. Forces were brought under 0.025 eV/Å. The charges from −2 to +2 were tried. The screened hybrid is a single point on HSE06's structure. It is r²SCAN with a share of exact exchange that follows the sheet's calculated screening, from 6% at short range to 100% at long range. Spin–orbit coupling is only in the values that name it, which are single points with any moment along the normal. Each listed charge's lowest state in the main cell was tested by our DFT code's search for lower electronic states. A charged cell is corrected to a lone defect by our own form of the dielectric-slab correction (after Komsa and others, Phys. Rev. X 4, 031044), with r²SCAN+rVV10's static polarisabilities and the far atoms' potentials. The large cell has 243 sites.", "lab_check_and_known_error": "This kind missed its lab check for levels, sites and ionisation energies, and passed it for the type of doping. The levels were measured by tunnelling in Mo and W dichalcogenides on substrates, while these sheets are free, and are themselves uncertain by 0.1 to 0.35 eV. With spin–orbit shifts added, HSE06's one-electron levels missed 21 measured depths by 0.30 eV on average (14% of the gap, against a mark of 10%), mostly by being shallower, and ordered 87% of clearly different pairs rightly. Its charge transition levels missed 12 by 0.29 eV (15%), the screened hybrid's by 0.27 (14%), and both ordered only 55% rightly. HSE06 had the measured type of doping in 24 of 26 cases, and the site, shape or spin in 10 of 14, some of them measured on thicker crystals, and two hosts' ionisation energies missed by 3% on average. Before doubtful measurements were set aside those were 25 of 29, 10 of 15 and, for three hosts, 6%. No formation energy was checked against a measurement. In r²SCAN+rVV10, and mostly in Mo and W dichalcogenides, a cell about twice as large moved formation energies and levels by 0.02 eV on average (under 1% of the mean energy or gap), though a shallow carrier's can move by 0.2. In that functional VASP repeated 49 formation energies to 0.02 eV on average (0.7% of their mean size), and 99 levels to under 0.01 eV (0.3% of the gap). In 59 cases from across this kind, a search with three times the starts found an HSE06 state that was over 0.1 eV lower (4% of a typical gap) at 10 of 195 charges, by up to 0.85 eV, though at none in a Mo or W dichalcogenide.", "definitions": "A defect counts as named while its guests stay near their sites and no other atom leaves its own by most of a bond. Other defects of the same atoms, such as swaps, weren't searched in full. Charge transition levels are thermodynamic, between the lowest shapes and spins found at each charge, and include the weakly screened energy of charging a sheet in vacuum. Of the band gaps, only the screened hybrid's and G₀W₀'s have that energy too, so a level just beyond another method's edge (a negative depth) can be inside a free sheet's gap. The screened hybrid's depths can be a few tenths of an eV too large, as its gap is mostly wider than G₀W₀'s and lacks spin–orbit coupling. A substrate or a dielectric would narrow the gap, and make donors and acceptors shallower. A carrier spreads over the cell if its mean weight on the outer half of the atoms is over 60% of that on all. A charge that is only such a carrier isn't counted, and a method that doesn't hold a charge has no value for its levels. A defect that is positive at mid-gap acts as a donor, and one that is negative as an acceptor, while a neutral one may still be a deep trap. There two charges are given where a level lies within 0.1 eV, and a neutral defect's spread carrier counts as given up. The screening length is 2π times the in-plane polarisability. One-electron levels are Kohn–Sham eigenvalues above that method's valence band, aligned by the far atoms with no charge correction. They're among the ten bands on either side of the last filled one, less those that spread over the cell. Without spin or spin–orbit coupling each holds two electrons. HSE06's solid reservoirs have r²SCAN+rVV10's cells, which are scaled to its own minimum unless they hold layers, chains or molecules. In a limit that is rich in one of the host's elements, the monolayer sets the other's, and no further compound is considered. A method in which the monolayer is unstable against its elements has no such limits. Heights count from the bent sheet, and nearest atoms are in Å from the defect's middle, with z along the normal. Moments are Hirshfeld's. A small v is a vacancy.", "notes": ["v_Mo(+1) is counted, in r²SCAN+rVV10 and the runs that start from it, with another shape. There: A site of Mo is empty, and around it S–S is 3.01, 3.06, 3.12, 3.15, 3.21, 3.26, 3.29 (×2) and 3.32 Å, against 3.11 and 3.17 Å in the perfect sheet.", "v_Mo(+1) has opposed moments in HSE06, which favours them, so it may be a broken-symmetry stand-in for the true spin state. Its largest moment is 0.4 μB there, and 0.4 in r²SCAN+rVV10.", "v_Mo(0) is counted, in r²SCAN+rVV10 and the runs that start from it, with another shape. There: A site of Mo is empty, and around it S–S is 3.13 (×3), 3.30 (×4) and 3.33 (×2) Å, against 3.11 and 3.17 Å in the perfect sheet.", "v_Mo(0) has opposed moments in HSE06, which favours them, so it may be a broken-symmetry stand-in for the true spin state. Its largest moment is 0.5 μB there, and 0.0 in r²SCAN+rVV10.", "In HSE06 the level to the charge +2 lies well inside the valence band, and isn't listed.", "In HSE06 the charge +1 is stable over less than 0.15 eV, which is within the method's error.", "In HSE06 the charge -2 is stable over less than 0.15 eV, which is within the method's error."], "host_values": {"lattice_constants_Å": {"HSE06": [3.15], "r²SCAN+rVV10": [3.172], "rev-vdW-DF2": [3.17]}, "bonds_in_HSE06_Å": {"Mo–S": [2.39]}, "band_gap_eV": {"HSE06": 2.22, "screened hybrid": 2.75, "r²SCAN+rVV10": 1.77, "rev-vdW-DF2": 1.73, "r²SCAN+rVV10 with spin–orbit coupling": 1.73, "G₀W₀ from r²SCAN, on HSE06's structure": 2.49}, "valence_band_from_the_vacuum_eV": {"HSE06": -6.38, "screened hybrid": -6.66, "r²SCAN+rVV10": -6.16, "rev-vdW-DF2": -6.16, "r²SCAN+rVV10 with spin–orbit coupling": -6.12}, "static_screening_length_in_r²SCAN+rVV10_Å": 42.2, "formation_energy_eV_per_formula_unit": {"HSE06": -2.92, "r²SCAN+rVV10": -2.78, "rev-vdW-DF2": -2.68}}, "formation_energy_when_neutral_eV": {"caution": "Some of these results are doubtful; see the notes after them.", "from bcc Mo": {"HSE06": 8.03, "r²SCAN+rVV10": 7.51, "rev-vdW-DF2": 7.11, "r²SCAN+rVV10 in the large cell": 7.54}, "Mo-rich": {"HSE06": 8.03, "r²SCAN+rVV10": 7.51, "rev-vdW-DF2": 7.11}, "S-rich": {"HSE06": 5.11, "r²SCAN+rVV10": 4.73, "rev-vdW-DF2": 4.44}, "notes_on_the_results": {"caution": ["At the charge 0, r²SCAN+rVV10 has another shape or spin than HSE06, and rev-vdW-DF2 starts from that."]}}, "charge_with_the_Fermi_level_at_mid_gap": {"HSE06": "0 or -1", "screened hybrid": "0", "r²SCAN+rVV10": "0", "rev-vdW-DF2": "0"}, "charges_stable_within_the_gap": {"HSE06": [1, 0, -1, -2], "screened hybrid": [1, 0, -1, -2]}, "charge_transition_levels": [{"transition": "(+1/0)", "from_the_vacuum_eV": {"HSE06": -6.34, "screened hybrid": -6.31, "r²SCAN+rVV10": -6.21, "rev-vdW-DF2": -6.21, "r²SCAN+rVV10 with spin–orbit coupling": -6.21, "r²SCAN+rVV10 in the large cell": -6.21}, "above_the_valence_band_eV": {"HSE06": 0.03, "screened hybrid": 0.34, "r²SCAN+rVV10": -0.05, "rev-vdW-DF2": -0.05, "r²SCAN+rVV10 with spin–orbit coupling": -0.08, "r²SCAN+rVV10 in the large cell": -0.05}, "below_the_conduction_band_eV": {"HSE06": 2.19, "screened hybrid": 2.41, "r²SCAN+rVV10": 1.82, "rev-vdW-DF2": 1.78, "r²SCAN+rVV10 with spin–orbit coupling": 1.81, "r²SCAN+rVV10 in the large cell": 1.82}, "notes_on_the_results": {"caution": ["At the charge +1, r²SCAN+rVV10 has another shape or spin than HSE06, and rev-vdW-DF2 starts from that. At the charge 0, r²SCAN+rVV10 has another shape or spin than HSE06, and rev-vdW-DF2 starts from that."]}}, {"transition": "(0/-1)", "caution": "Some of these results are doubtful; see the notes after them.", "from_the_vacuum_eV": {"HSE06": -5.19, "screened hybrid": -5.16, "r²SCAN+rVV10": -5.18, "rev-vdW-DF2": -5.1, "r²SCAN+rVV10 with spin–orbit coupling": -5.17, "r²SCAN+rVV10 in the large cell": -5.21}, "above_the_valence_band_eV": {"HSE06": 1.18, "screened hybrid": 1.5, "r²SCAN+rVV10": 0.98, "rev-vdW-DF2": 1.06, "r²SCAN+rVV10 with spin–orbit coupling": 0.95, "r²SCAN+rVV10 in the large cell": 0.95}, "below_the_conduction_band_eV": {"HSE06": 1.04, "screened hybrid": 1.26, "r²SCAN+rVV10": 0.78, "rev-vdW-DF2": 0.67, "r²SCAN+rVV10 with spin–orbit coupling": 0.78, "r²SCAN+rVV10 in the large cell": 0.81}, "notes_on_the_results": {"caution": ["At the charge 0, r²SCAN+rVV10 has another shape or spin than HSE06, and rev-vdW-DF2 starts from that."]}}, {"transition": "(-1/-2)", "from_the_vacuum_eV": {"HSE06": -4.23, "screened hybrid": -4.22, "r²SCAN+rVV10": -4.22, "rev-vdW-DF2": -4.28, "r²SCAN+rVV10 with spin–orbit coupling": -4.22, "r²SCAN+rVV10 in the large cell": -4.25}, "above_the_valence_band_eV": {"HSE06": 2.14, "screened hybrid": 2.43, "r²SCAN+rVV10": 1.94, "rev-vdW-DF2": 1.88, "r²SCAN+rVV10 with spin–orbit coupling": 1.9, "r²SCAN+rVV10 in the large cell": 1.91}, "below_the_conduction_band_eV": {"HSE06": 0.08, "screened hybrid": 0.32, "r²SCAN+rVV10": -0.17, "rev-vdW-DF2": -0.15, "r²SCAN+rVV10 with spin–orbit coupling": -0.17, "r²SCAN+rVV10 in the large cell": -0.14}}], "agreement_of_the_methods": "HSE06, r²SCAN+rVV10 and rev-vdW-DF2 agree on the sign of the formation energy from the elements, and span 0.92 eV, or 11% of the largest. HSE06, screened hybrid, r²SCAN+rVV10 and rev-vdW-DF2 agree on its charge at mid-gap, though a level lies close to there. From the vacuum, the 4 functionals' (+1/0) levels span 0.13 eV, or 6% of HSE06's gap. From the vacuum, the 4 functionals' (0/-1) levels span 0.09 eV, or 4% of HSE06's gap. From the vacuum, the 4 functionals' (-1/-2) levels span 0.06 eV, or 3% of HSE06's gap.", "states": [{"charge": 1, "method": "HSE06", "net_spin_μB": 1, "structure": "One S lies 0.09 Å along the normal and 1.04 Å sideways from a site of Mo, with 1 S at 2.02 Å and 2 Mo at 2.40 Å. From it, that site's other neighbours are 4 S at 2.99, 3.01 and 3.04 (×2) Å. A site of S is empty, and around it Mo–Mo is 3.16 Å, against 3.15 Å in the perfect sheet. Those two sites are 2.39 Å apart.", "largest_moments_μB": ["Mo 0.44", "Mo -0.41", "S 0.35", "S 0.30", "S 0.18", "S 0.16", "Mo -0.15"], "Bader_charges_e": ["S -0.31"], "one_electron_levels_in_the_gap_eV": {"HSE06": ["1.00: up, empty, 66% on Mo, 34% on S", "1.28: up, empty, 64% on Mo, 36% on S", "2.05: up, empty, 73% on Mo, 27% on S", "0.64: down, empty, 91% on S, 9% on Mo", "0.99: down, empty, 63% on Mo, 37% on S", "1.33: down, empty, 61% on Mo, 39% on S", "2.03: down, empty, 74% on Mo, 26% on S"], "r²SCAN+rVV10 with spin–orbit coupling": ["0.11: filled", "0.35: empty", "0.46: empty", "0.50: empty", "0.53: empty", "0.61: empty", "0.88 (×2): empty"]}, "charge_correction_eV": 0.76, "nearest_atoms": ["S -0.34 0.19 0.02", "S 0.46 -0.26 -1.78", "Mo 0.42 -2.07 -0.18", "Mo 2.01 0.67 -0.18", "S -2.90 -0.21 1.51", "S -1.27 2.63 -1.52", "S -1.25 2.64 1.52", "S -2.91 -0.22 -1.54", "S -1.19 -2.84 1.45", "S 1.87 2.45 1.46", "S 1.91 -2.88 1.45", "S 3.46 -0.21 1.45", "Mo -2.85 -2.03 -0.05", "Mo 0.34 3.50 -0.04", "Mo -4.45 0.65 0.00", "Mo -2.79 3.54 0.00", "S -1.27 -2.94 -1.63", "S 1.91 2.58 -1.61"], "next_states_found": [{"higher_by_eV": {"HSE06": 0.03}, "net_spin_μB": 1, "structure": "A site of Mo is empty, and around it S–S is 2.06, 3.01 (×2), 3.03 (×2), 3.09 (×2), 3.34 and 3.43 Å, against 3.09 and 3.15 Å in the perfect sheet. Of the host's atoms, these have drawn together: S–S from 3.09 to 2.06 Å."}, {"higher_by_eV": {"HSE06": 0.06}, "net_spin_μB": 3, "structure": "A site of Mo is empty, and around it S–S is 2.97 (×2), 3.02, 3.10 (×2) and 3.20 (×4) Å, against 3.09 and 3.15 Å in the perfect sheet."}]}, {"charge": 0, "method": "HSE06", "net_spin_μB": 0, "structure": "One S lies 0.09 Å along the normal and 0.99 Å sideways from a site of Mo, with 1 S at 2.02 Å and 2 Mo at 2.42 Å. From it, that site's other neighbours are 4 S at 3.01 (×2) and 3.06 (×2) Å. A site of S is empty, and around it Mo–Mo is 3.14 Å, against 3.15 Å in the perfect sheet. Those two sites are 2.39 Å apart.", "largest_moments_μB": ["Mo 0.47", "Mo -0.47", "Mo 0.10", "Mo -0.10"], "Bader_charges_e": ["S -0.26"], "one_electron_levels_in_the_gap_eV": {"HSE06": ["0.16: up, filled, 88% on S, 12% on Mo", "1.19: up, empty, 65% on Mo, 35% on S", "1.50: up, empty, 62% on Mo, 38% on S", "0.16: down, filled, 88% on S, 12% on Mo", "1.19: down, empty, 65% on Mo, 35% on S", "1.50: down, empty, 62% on Mo, 38% on S"], "r²SCAN+rVV10 with spin–orbit coupling": ["0.23 (×4): filled", "0.70 (×2): empty", "0.74 (×2): empty", "1.12 (×2): empty"]}, "nearest_atoms": ["S 0.36 0.21 0.02", "S -0.45 -0.26 -1.77", "Mo -2.01 0.66 -0.18", "Mo -0.44 -2.07 -0.18", "S 1.20 2.67 1.55", "S 2.91 -0.29 1.55", "S 1.21 2.67 -1.57", "S 2.92 -0.29 -1.57", "S -1.88 2.45 1.45", "S 1.18 -2.85 1.45", "S -3.46 -0.22 1.45", "S -1.93 -2.89 1.45", "Mo 2.72 3.51 0.02", "Mo 4.40 0.60 0.02", "Mo -0.36 3.50 -0.05", "Mo 2.85 -2.06 -0.05", "S 1.26 -2.95 -1.62", "S -1.93 2.57 -1.62"], "next_states_found": [{"higher_by_eV": {"HSE06": 0.05}, "net_spin_μB": 2, "structure": "A site of Mo is empty, and around it S–S is 2.06, 3.03 (×4), 3.12 (×2) and 3.47 (×2) Å, against 3.09 and 3.15 Å in the perfect sheet. Of the host's atoms, these have drawn together: S–S from 3.09 to 2.06 Å."}, {"higher_by_eV": {"HSE06": 0.2}, "net_spin_μB": 0, "structure": "A site of Mo is empty, and around it S–S is 3.11 (×3) and 3.32 (×6) Å, against 3.09 and 3.15 Å in the perfect sheet."}]}, {"charge": -1, "method": "HSE06", "net_spin_μB": 1, "structure": "A site of Mo is empty, and around it S–S is 2.03, 2.96 (×4), 3.09 (×2) and 3.44 (×2) Å, against 3.09 and 3.15 Å in the perfect sheet. Of the host's atoms, these have drawn together: S–S from 3.09 to 2.03 Å.", "largest_moments_μB": ["Mo 0.50", "Mo 0.50", "Mo -0.15", "Mo -0.15", "S 0.05", "S 0.05", "S 0.05"], "one_electron_levels_in_the_gap_eV": {"HSE06": ["0.11: up, filled, 87% on S, 13% on Mo", "0.19: up, filled, 66% on Mo, 34% on S", "0.24: up, filled, 90% on S, 10% on Mo", "0.41: up, filled, 59% on Mo, 41% on S", "1.54: up, empty, 63% on Mo, 37% on S", "0.25: down, filled, 87% on S, 13% on Mo", "0.40: down, filled, 90% on S, 10% on Mo", "0.57: down, filled, 68% on Mo, 32% on S", "1.37: down, empty, 61% on Mo, 39% on S", "1.58: down, empty, 57% on Mo, 43% on S"], "r²SCAN+rVV10 with spin–orbit coupling": ["0.13: filled", "0.21 (×2): filled", "0.26: filled", "0.35: filled", "0.45 (×2): filled", "0.91: empty", "1.05: empty", "1.14: empty"]}, "charge_correction_eV": 0.75, "nearest_atoms": ["S 1.22 -0.70 -1.01", "S 1.22 -0.71 1.02", "S 0.04 1.96 -1.54", "S -1.68 -1.02 -1.54", "S 0.04 1.96 1.55", "S -1.68 -1.02 1.55", "Mo -1.51 2.78 0.00", "Mo -3.16 -0.08 0.00", "Mo 1.59 2.82 0.00", "Mo -1.65 -2.79 0.00", "Mo 1.59 -2.85 0.00", "Mo 3.26 0.05 0.00"], "next_states_found": [{"higher_by_eV": {"HSE06": 0.01}, "net_spin_μB": 1, "structure": "One S lies 0.25 Å along the normal and 1.05 Å sideways from a site of Mo, with 1 S at 2.02 Å and 2 Mo at 2.40 Å. From it, that site's other neighbours are 4 S at 2.98 (×2) and 3.15 (×2) Å. A site of S is empty, and around it Mo–Mo is 3.25 Å, against 3.15 Å in the perfect sheet. Those two sites are 2.39 Å apart."}, {"higher_by_eV": {"HSE06": 0.3}, "net_spin_μB": 3, "structure": "A site of Mo is empty, and around it S–S is 2.89, 3.09 (×2), 3.13 (×4) and 3.36 (×2) Å, against 3.09 and 3.15 Å in the perfect sheet."}]}, {"charge": -2, "method": "HSE06", "net_spin_μB": 0, "structure": "A site of Mo is empty, and around it S–S is 2.02, 2.94 (×4), 3.08 (×2) and 3.45 (×2) Å, against 3.09 and 3.15 Å in the perfect sheet. Of the host's atoms, these have drawn together: S–S from 3.09 to 2.02 Å.", "one_electron_levels_in_the_gap_eV": {"HSE06": ["0.39: up, filled, 86% on S, 14% on Mo", "0.46: up, filled, 90% on S, 10% on Mo", "0.51: up, filled, 67% on Mo, 33% on S", "0.79: up, filled, 61% on Mo, 39% on S", "1.79: up, empty, 58% on Mo, 42% on S", "0.39: down, filled, 86% on S, 14% on Mo", "0.46: down, filled, 90% on S, 10% on Mo", "0.51: down, filled, 67% on Mo, 33% on S", "0.79: down, filled, 61% on Mo, 39% on S", "1.79: down, empty, 58% on Mo, 42% on S"], "r²SCAN+rVV10 with spin–orbit coupling": ["0.36 (×2): filled", "0.46 (×2): filled", "0.50 (×2): filled", "0.77 (×2): filled", "1.32 (×2): empty"]}, "charge_correction_eV": 3.03, "nearest_atoms": ["S 1.19 -0.68 1.01", "S 1.19 -0.68 -1.01", "S 0.05 1.97 1.54", "S 0.05 1.97 -1.54", "S -1.68 -1.02 1.54", "S -1.68 -1.02 -1.54", "Mo -1.46 2.81 0.00", "Mo -3.16 -0.14 0.00", "Mo 1.52 -2.83 0.00", "Mo 3.21 0.10 0.00", "Mo 1.65 2.81 0.00", "Mo -1.61 -2.84 0.00"], "next_states_found": [{"higher_by_eV": {"HSE06": 0.15}, "net_spin_μB": 2, "structure": "A site of Mo is empty, and around it S–S is 2.02, 2.96 (×4), 3.08 (×2) and 3.37 (×2) Å, against 3.09 and 3.15 Å in the perfect sheet. Of the host's atoms, these have drawn together: S–S from 3.09 to 2.02 Å."}, {"higher_by_eV": {"HSE06": 0.41}, "net_spin_μB": 0, "structure": "A site of Mo is empty, and around it S–S is 3.02, 3.12 (×2), 3.29 (×4) and 3.38 (×2) Å, against 3.09 and 3.15 Å in the perfect sheet."}]}], "lowest_neutral_shapes_of_the_search": [{"method": "r²SCAN+rVV10, roughly, in the small cell", "above_the_lowest_eV": 0.0, "net_spin_μB": 0, "structure": "A site of Mo is empty, and around it S–S is 3.12 (×3), 3.25 (×2), 3.27, 3.30 (×2) and 3.32 Å, against 3.11 and 3.17 Å in the perfect sheet."}, {"method": "r²SCAN+rVV10, roughly, in the small cell", "above_the_lowest_eV": 0.12, "net_spin_μB": 0, "structure": "One S lies 0.15 Å along the normal and 0.98 Å sideways from a site of Mo, with 1 S at 2.04 Å and 2 Mo at 2.43 Å. From it, that site's other neighbours are 4 S at 3.00 (×2) and 3.05 (×2) Å. A site of S is empty, and around it Mo–Mo is 3.17 Å, against 3.17 Å in the perfect sheet. Those two sites are 2.41 Å apart."}, {"method": "r²SCAN+rVV10, roughly, in the small cell", "above_the_lowest_eV": 0.25, "net_spin_μB": 2, "structure": "A site of Mo is empty, and around it S–S is 2.07, 3.00, 3.03 (×3), 3.13 (×2), 3.42 and 3.44 Å, against 3.11 and 3.17 Å in the perfect sheet. Of the host's atoms, these have drawn together: S–S from 3.11 to 2.07 Å."}, {"method": "r²SCAN+rVV10, roughly, in the small cell", "above_the_lowest_eV": 0.62, "net_spin_μB": 2, "structure": "A site of Mo is empty, and around it S–S is 2.08 (×2), 2.81 (×2), 3.09 (×3) and 3.12 (×2) Å, against 3.11 and 3.17 Å in the perfect sheet. Of the host's atoms, these have drawn together: S–S from 3.11 to 2.07 Å and S–S from 3.11 to 2.08 Å."}], "run_times": ["r²SCAN+rVV10 single point in our DFT code (48 atoms): 16 s on 4 vCPUs (AMD EPYC).", "r²SCAN+rVV10 rough relaxations of the search, up to eight in turn, in our DFT code, 27 runs (47 atoms): 17 to 934 s each on 4 vCPUs (AMD EPYC, Intel Xeon).", "relaxations with a learned potential, and not DFT (47 atoms): 16 s on one shared H100.", "relaxations with the learned potential PET-MAD, and not DFT (47 atoms): 165 s on 16 vCPUs (AMD EPYC).", "r²SCAN+rVV10 single point in our DFT code, 7 runs (107 to 108 atoms): 24 to 153 s each on 16 vCPUs (AMD EPYC, Intel Xeon).", "r²SCAN+rVV10 relaxation in our DFT code, 22 runs (107 atoms): 35 to 174 s each on 16 vCPUs (AMD EPYC, Intel Xeon).", "HSE06 single point in our DFT code (108 atoms): 13 s on one H200.", "HSE06 relaxation in our DFT code, 5 runs (107 atoms): 16 to 20 s each on one H100.", "HSE06 relaxation in our DFT code, 18 runs (107 atoms): 14 to 41 s each on one H200.", "HSE06 relaxation in our DFT code, 3 runs (107 atoms): 143 to 805 s each on 16 vCPUs (AMD EPYC).", "HSE06 search for a lower electronic state in our DFT code, 3 runs (107 atoms): 418 to 878 s each on 32 vCPUs (AMD EPYC, Intel Xeon).", "HSE06 search for a lower electronic state in our DFT code, 2 runs (107 atoms): 75 to 132 s each on one H100.", "r²SCAN+rVV10 search for a lower electronic state in our DFT code, 8 runs (107 atoms): 117 to 1,056 s each on 16 vCPUs (AMD EPYC, Intel Xeon).", "screened hybrid single point in our DFT code (108 atoms): 22 s on one H200.", "screened hybrid single point with a search for a lower electronic state in our DFT code (107 atoms): 68 s on one H100.", "rev-vdW-DF2 single point in our DFT code (108 atoms): 21 s on 16 vCPUs (AMD EPYC).", "rev-vdW-DF2 relaxation with a search for a lower electronic state in our DFT code, 5 runs (107 atoms): 31 to 132 s each on 16 vCPUs (AMD EPYC).", "r²SCAN+rVV10 spin–orbit single point in our DFT code (108 atoms): 10 s on one H200.", "r²SCAN+rVV10 spin–orbit single point with a search for a lower electronic state in our DFT code (107 atoms): 26 s on one H100.", "r²SCAN+rVV10 single point in our DFT code (243 atoms): 14 s on one H200.", "r²SCAN+rVV10 relaxation in our DFT code, 2 runs (242 atoms): 21 to 24 s each on one H100.", "HSE06 search for a lower electronic state in our DFT code, 4 runs (107 atoms): 29 to 79 s each on one H200.", "screened hybrid single point with a search for a lower electronic state in our DFT code, 4 runs (107 atoms): 35 to 83 s each on one H200.", "r²SCAN+rVV10 spin–orbit single point with a search for a lower electronic state in our DFT code, 4 runs (107 atoms): 16 to 28 s each on one H200.", "r²SCAN+rVV10 relaxation in our DFT code, 3 runs (242 atoms): 15 to 25 s each on one H200."]}